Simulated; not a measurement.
{"formula": "Zr3NiGe3", "space_group": "C2/m", "property": "orbital make-up of the electronic states", "method": {"name": "r²SCAN, with Löwdin's projections of the states", "program": "our DFT code", "known_error": "In our tests on 61 crystals, our DFT code and VASP agreed within 0.05 eV on a centre and 1 point on a share nine times in ten, but another choice of orbitals often changes a share by 10 to 60% of itself, and typically moves a centre by 0.1 eV, or by 0.3 for an early metal's d and 0.7 for a metal's p."}, "notes": ["Our DFT code projects the states on free atoms' orbitals, made orthogonal by Löwdin's method, and our own script averages over energy, so counts and shares are approximate.", "A shell's centre is the mean energy of the middle 80% of its filled states, over all its element's atoms, and its marks are the means around their 10% and 90% points. Its count includes its share of the bonds, so a formally empty shell has one too.", "Energies are from the Fermi level, and states are counted down to −12 eV, or −17 for Zr 4d, Ge 4s and Ge 4p. A shell may have gaps between its marks, so its centre is a mean and needn't be a level. Weight in a distant band can pull a mark far out, and the centre too.", "Densities of states are of both spins, and are converged to about 5%, except beside narrow peaks and in dips. Those at the Fermi level are averaged over about 0.1 eV, so beside a steep edge they take in its tail.", "The rest of the states lies in shells that aren't named, such as most elements' outer s, or in no orbital, as between the atoms. Most metals' empty p shells aren't projected on, so their neighbours' counts and shares take in part of that weight."], "structure": {"cell": {"a": 9.988, "b": 3.919, "c": 13.244, "beta": 109.87}, "sites": [["Zr", "4i", 0.0212, 0, 0.3799], ["Zr", "4i", 0.1027, 0, 0.9198], ["Zr", "4i", 0.243, 0, 0.229], ["Ni", "4i", 0.2635, 0, 0.6093], ["Ge", "4i", 0.3566, 0, 0.458], ["Ge", "4i", 0.3769, 0, 0.9245], ["Ge", "4i", 0.4749, 0, 0.7639]], "relaxed_in": "r²SCAN", "starting_structure": "a calculated one from the Alexandria database"}, "values": {"filled_shells": {"Zr 4d": {"electrons_per_atom": 3.2, "centre_eV": -2.3, "lower_mark_eV": -6.5, "upper_mark_eV": -0.5}, "Ni 3d": {"electrons_per_atom": 8.9, "centre_eV": -2.37, "lower_mark_eV": -3.7, "upper_mark_eV": -1.1}, "Ge 4s": {"electrons_per_atom": 1.3, "centre_eV": -9.46, "lower_mark_eV": -11.3, "upper_mark_eV": -5.7}, "Ge 4p": {"electrons_per_atom": 3.0, "centre_eV": -3.56, "lower_mark_eV": -6.5, "upper_mark_eV": -1.4}}, "states_at_the_fermi_level_per_eV_per_atom": 0.46, "mean_states_per_eV_per_atom_in_ranges_from_the_fermi_level": {"−1.5 to 0 eV": 0.61, "−0.3 to 0 eV": 0.34, "0 to 0.3 eV": 0.47, "0 to 1.5 eV": 0.46}, "shares_at_the_fermi_level_percent": {"Zr 4d": 70, "Ni 3d": 16, "Ge 4p": 9, "Ge 4s": 1, "the rest": 5}, "states_at_the_fermi_level_per_eV_per_atom_of_its_element": {"Zr 4d": 0.76, "Ni 3d": 0.51, "Ge 4s": 0.008, "Ge 4p": 0.097}}, "ground_state": {"method": "r²SCAN", "program": "our DFT code", "energy_above_hull_meV_per_atom": 10, "magnetic_order": "none"}, "notes_on_the_results": {"notes": ["Within 1.5 eV of the Fermi level the density of states, per eV and atom and averaged over about 0.1 eV, is highest (0.99) at −1.40 eV. Within 1.5 eV of the Fermi level it is lowest (0.30) at −0.15 eV."]}, "run_times": {"this_property": ["Our DFT code, r²SCAN single point with density of states (14 atoms, 10×10×10 k-mesh, 18×18×18 k-mesh for the density of states): 4.0 min on 16 vCPUs (AMD EPYC)."]}}